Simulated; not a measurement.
{"formula": "La2Pt4Ga5", "space_group": "Fmmm", "property": "electric field gradients and quadrupole couplings", "method": {"name": "r²SCAN", "program": "dft", "known_error": "These runs use's own PAW data, which differ from the ground state's."}, "notes": ["The gradients are for atoms at rest. Vzz is the tensor's principal value of largest size. A coupling is the size of eQVzz/h, for the isotope's tabulated quadrupole moment Q (Stone, IAEA, INDC(NDS)-0833, 2021). A site's number counts its element's sites in the structure's order.", "Spin–orbit coupling is left out, which can move the gradients at and beside Pt. In our tests it moved some heavy elements' by next to nothing, and Bi's in Bi₂Se₃ by over half.", "We haven't compared a gradient at Pt with measurement, so the known error doesn't cover it."], "caution": "Some of these results are doubtful; see the notes after them.", "values": {"sites": {"La": {"Vzz_1e21_V_per_m2": 17.2, "asymmetry": 0.44, "isotope": "139La", "quadrupole_coupling_size_MHz": 85.5, "highest_NQR_line_MHz": 17.9}, "Pt": {"Vzz_1e21_V_per_m2": -11.4, "asymmetry": 0.67, "Vzz_axis": "towards a neighbouring Ga"}, "Ga1": {"Vzz_1e21_V_per_m2": -10.8, "asymmetry": 0.38, "isotope": "69Ga", "quadrupole_coupling_size_MHz": 44.5, "highest_NQR_line_MHz": 22.8}, "Ga2": {"Vzz_1e21_V_per_m2": -6.09, "asymmetry": 0.27, "isotope": "69Ga", "quadrupole_coupling_size_MHz": 25.2, "highest_NQR_line_MHz": 12.7}, "Ga3": {"Vzz_1e21_V_per_m2": -8.59, "asymmetry": 0.43, "isotope": "69Ga", "quadrupole_coupling_size_MHz": 35.5, "highest_NQR_line_MHz": 18.3}}}, "structure": {"cell": {"a": 5.573, "b": 9.642, "c": 15.871}, "sites": [["La", "8i", 0, 0, 0.3628], ["Pt", "16m", 0, 0.1534, 0.1321], ["Ga", "4a", 0, 0, 0], ["Ga", "8e", 0.25, 0.25, 0], ["Ga", "8f", 0.25, 0.25, 0.25]], "relaxed_in": "r²SCAN", "starting_structure": "a calculated one from the Alexandria database"}, "ground_state": {"method": "r²SCAN", "program": "dft", "energy_above_hull_meV_per_atom": 83, "magnetic_order": "none"}, "notes_on_the_results": {"notes": ["By Löwdin's projections in the DFT code, Pt's d orbitals hold 9.00 electrons, and dxy + dx²−y² − (dxz + dyz)/2 − dz² is +0.06, with z along the axis of Vzz. These counts move charge from anions to cations, so they compare only between sites with like neighbours, and to about 0.03 electron. A positive imbalance makes Vzz more positive, but uneven p orbitals, which aren't counted, often outweigh it.", "The gradient at Pt is what is left of large parts that cancel.", "At La, Ga1, Ga2 and Ga3, a coarser mesh of k-points may change the gradient by up to a quarter, or by 0.04 × 10²¹ V/m² where it is small."]}, "run_times": {"this_property": ["r²SCAN single point with electric field gradients (11 atoms, 960 k-points): 2.3 min on 4 vCPUs (Intel Xeon).", "r²SCAN single point with electric field gradients on a coarser k-mesh as a check (11 atoms, 448 k-points): 42 s on 4 vCPUs (Intel Xeon).", "r²SCAN single point (11 atoms, 448 k-points): 81 s on 4 vCPUs (Intel Xeon).", "Together these used 17 vCPU-minutes."]}}